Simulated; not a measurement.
{"title": "SiH₃* + H* → SiH₂* + H₂(g), at the two atoms of one dimer (Si–SiH₃ and Si–H) on otherwise H-covered 3C-SiC(001)-2×1", "sort": "elimination from an adsorbed fragment", "process": "epitaxy on 3C-SiC from the vapour, or its doping, pretreatment or contamination", "equation": "SiH₃* + H* → SiH₂* + H₂(g)", "surface": "H-covered 3C-SiC(001)-2×1: rows of dimers, eight to a cell, on the face that ends in Si. Each dangling bond bears H, except at the reacting site. The site is the two atoms of one dimer (Si and Si), of which the first bears SiH₃ and the second H. In the equation, * marks a group on the surface.", "series": [{"series": "elimination from an adsorbed fragment, as the crystal changes (reaction: SiH₃* + H* → SiH₂* + H₂(g); face: (001)-2×1; cover of the other sites: H; site: the two atoms of one dimer)", "what_changes": "the crystal", "here": "3C-SiC, at the two atoms of one dimer (Si–SiH₃ and Si–H)"}, {"series": "elimination from an adsorbed fragment, as the reaction changes (crystal: 3C-SiC; face: (001)-2×1; cover of the other sites: H; site: the two atoms of one dimer)", "what_changes": "the reaction", "here": "SiH₃* + H* → SiH₂* + H₂(g), at the two atoms of one dimer (Si–SiH₃ and Si–H)"}], "method": {"slab": "The slab has 7 atomic layers, and was built at the bulk's r²SCAN+rVV10 lattice constants. Its lowest two layers are held, as is the underside's ending of H on dimers. The top's reconstruction and cover were chosen, and weren't tested against others. For this record DFT relaxed all but the 48 held atoms of the slab's 147 (Si₆₅C₄₈H₃₄), in a periodic cell of 12.31 by 12.31 Å at 90° (1.52 nm²) that is 25 Å high.", "dft": "Plane-wave PAW DFT in our DFT code, with a cutoff of 510 eV (around which the plane waves fade out), a 2×2 mesh of k-points shifted from Γ by 0.5 and 0.5 of a step, Gaussian smearing of 0.02 eV and a dipole correction. Each gas is one molecule in a box, at the same cutoff. Structures were converged on r²SCAN+rVV10's own forces, to 0.03 eV/Å unless a doubt says otherwise, by our optimiser, in which a learned potential only chooses the next point. Each energy is then a single point with a search for lower electronic states, magnetic ones included. The values in HSE06-D3(BJ), rev-vdW-DF2 and RPBE are such single points on r²SCAN+rVV10's structures, and not those methods' own minima or saddles. RPBE has no dispersion term, so can put a state that dispersion binds, as it does a large adsorbed molecule, far too high.", "search": "Paths were searched with the potential PET-MAD (PET-MAD-S 1.6, learned from r²SCAN without spin), with D3(BJ) added. From 6 choices of reacting atoms it relaxed 96 poses with the bonds half made, tried to climb from 5 of them to saddles, and drove the bonds from 10 other starts, and found 12 paths, repeats included. The choices were of these sorts: the group's H leaves with the other site's H; the group's H leaves with the other site's H, and its Si atom bonds to that site. 2 of the lowest paths were then tried in DFT. The record gives one that runs downhill from the gas if there is one, and otherwise the lowest, preferring those without side reactions. Each saddle has a negative curvature in DFT, and was followed down on both sides. A lower path, or another reaction altogether, may exist.", "zero_point_terms": "They are harmonic, from the vibrations of 12 atoms at and around the reacting bonds, with all the others held. Each is for r²SCAN+rVV10's own states, and needn't suit a method whose value is between others.", "warnings": "The optimiser's points go through the program's interface for dynamics, which can warn of a trajectory's energy whenever the search jumps to an unrelated structure. A real change of electronic state at a given structure shows against its single point, and is then listed as a doubt."}, "known_errors": ["This sort of step hasn't been checked against measurements. Where 17 of our saddles' energies from the gas were set against experiments, mostly for small molecules on silicon and metals, r²SCAN+rVV10 was off by 0.38 eV on average (70% of their mean size), and too low in 16. On the same structures the error was 0.30 eV (55%) in rev-vdW-DF2, 0.28 eV (51%) in RPBE.", "In 94 random steps of this kind, a second search with two to four times the tries found a path more than 0.1 eV lower, or one with no barrier, in 6, where barriers averaged 1.0 eV. Six slower ones hadn't ended, and neither search can find a mechanism that wasn't among its routes.", "On our structures, mostly of non-metals, VASP's single points repeated 133 of r²SCAN+rVV10's barriers to 0.008 eV on average (1% of their mean size), and 159 reaction energies to 0.012 eV (1%). A finer k-mesh moved such values by under 0.01 eV on average (under 1%), and by 0.17 eV at most.", "Energies are electronic ones, extrapolated to no smearing, with no zero-point, thermal or entropy terms and no spin–orbit coupling. They hold for this slab and coverage, and the slab's size wasn't varied for this case."], "doubts": ["Some of these results are doubtful; see the notes after them."], "reacting_bonds": {"site_and_mechanism": "the group's H leaves with the other site's H", "bonds_to_form": ["H145–H143"], "bonds_to_break": ["Si144–H145", "Si12–H143"]}, "outcome": "One saddle was found on the path.", "values": [{"quantity": "barrier", "definition": "The energy of the saddle less that of the surface before the step.", "eV": {"r²SCAN+rVV10": 2.9, "HSE06-D3(BJ)": 2.99, "rev-vdW-DF2": 2.63, "RPBE": 2.69}, "agreement": "The slab's 3 methods with dispersion span 0.36 eV, or 12% of r²SCAN+rVV10's value.", "zero_point_term_to_add_eV": {"r²SCAN+rVV10": -0.14}}, {"quantity": "reverse barrier", "definition": "The energy of the saddle less that of the path's end.", "eV": {"r²SCAN+rVV10": 0.16, "HSE06-D3(BJ)": 0.16, "rev-vdW-DF2": 0.17, "RPBE": 0.2}, "agreement": "The slab's 3 methods with dispersion span 0.01 eV, or 6% of r²SCAN+rVV10's value.", "zero_point_term_to_add_eV": {"r²SCAN+rVV10": -0.01}}, {"quantity": "reaction energy", "definition": "The energy of the products apart less that of the surface before the step. It's negative where the step releases energy. The surface after was relaxed from this path's end, and may not be in its lowest form.", "eV": {"r²SCAN+rVV10": 2.83, "HSE06-D3(BJ)": 2.94, "rev-vdW-DF2": 2.54, "RPBE": 2.47}, "agreement": "The slab's 3 methods with dispersion agree on the sign, and span 0.40 eV, or 14% of r²SCAN+rVV10's value. RPBE, without dispersion, has the same sign as r²SCAN+rVV10.", "zero_point_term_to_add_eV": {"r²SCAN+rVV10": -0.21}}, {"quantity": "reaction energy to the lowest product found", "definition": "The same equation's energy, to the lowest product of a separate search over sites and conformers, which a learned potential proposed and DFT relaxed. No path to that product was calculated. This case's series take this value. Its route or site, before it relaxed: the group's H leaves with the other site's H, and its Si atom bonds to that site. In it Si12 is bonded to C24, C28, Si144 and Si11; Si144 is bonded to H146, H147, Si11 and Si12.", "eV": {"r²SCAN+rVV10": 1.88, "HSE06-D3(BJ)": 1.98, "rev-vdW-DF2": 1.77, "RPBE": 1.62}, "agreement": "The slab's 3 methods with dispersion agree on the sign, and span 0.21 eV, or 11% of r²SCAN+rVV10's value. RPBE, without dispersion, has the same sign as r²SCAN+rVV10."}, {"quantity": "reaction energy before anything leaves", "definition": "The energy of the path's end less that of the surface before the step.", "eV": {"r²SCAN+rVV10": 2.74, "HSE06-D3(BJ)": 2.82, "rev-vdW-DF2": 2.46, "RPBE": 2.48}, "agreement": "The slab's 3 methods with dispersion agree on the sign, and span 0.36 eV, or 13% of r²SCAN+rVV10's value. RPBE, without dispersion, has the same sign as r²SCAN+rVV10.", "zero_point_term_to_add_eV": {"r²SCAN+rVV10": -0.13}}, {"quantity": "desorption energy of what leaves", "definition": "The energy of the products apart less that of the path's end. It includes the surface's relaxation afterwards, and no barrier to it was searched for.", "eV": {"r²SCAN+rVV10": 0.08, "HSE06-D3(BJ)": 0.11, "rev-vdW-DF2": 0.08, "RPBE": -0.01}, "agreement": "The slab's 3 methods with dispersion agree on the sign, and span 0.03 eV.", "zero_point_term_to_add_eV": {"r²SCAN+rVV10": -0.08}}], "rate_constants": {"about": "log₁₀ of rates in s⁻¹ over one saddle at one site, by harmonic transition-state theory. Each takes its method's energies, and r²SCAN+rVV10's quantum vibrations of the atoms that the zero-point terms cover, with those under 50 cm⁻¹ raised to that. The spread is that of the methods with dispersion. It isn't the whole error, since tunnelling, other paths, anharmonic motion and the other atoms' entropy are left out. None is given where a barrier is too low for the theory, or from a molecule that the method binds by under 3kT. They haven't been checked against measurements, and aren't rates of growth or etching.", "tables": [{"of": "From the surface before the step over the saddle.", "rates": [{"celsius": 1100, "log10_per_second": {"r²SCAN+rVV10": 3.0, "HSE06-D3(BJ)": 2.7, "rev-vdW-DF2": 4.0, "RPBE": 3.8}, "spread_in_decades": 1.3}, {"celsius": 1350, "log10_per_second": {"r²SCAN+rVV10": 4.6, "HSE06-D3(BJ)": 4.4, "rev-vdW-DF2": 5.5, "RPBE": 5.3}, "spread_in_decades": 1.1}, {"celsius": 1600, "log10_per_second": {"r²SCAN+rVV10": 5.8, "HSE06-D3(BJ)": 5.6, "rev-vdW-DF2": 6.6, "RPBE": 6.4}, "spread_in_decades": 1.0}]}]}, "notes": ["HSE06-D3(BJ)'s values are less sure, since the program warned of the saddle, the path's end and the surface after the step (dispersion reference change)."], "states": {"about": "All of these are r²SCAN+rVV10's, unless a key names another method. An atom's number is its place in the cell, and a bonded neighbour is any atom within about 1.3 times the sum of the covalent radii, which at a saddle can be a mere contact. Energies count from the surface before the step, with any arriving gas far away. An imaginary wavenumber is from DFT's curvature along a direction that the optimiser's model gave, so its size is a lower limit. Stiff vibrations are the harmonic ones above 1300 cm⁻¹, of the atoms around the reacting bonds alone. Bader's charges are left out where their basins were doubtful, and on a slab with covalent bonds between like atoms, where their signs can mislead. Löwdin's are on another scale, and are too positive by the electrons that their orbitals miss, as their mean shows. A slab's gap and edges are those of the whole thin slab at its k-points, surface states and underside included, so they aren't the material's own. Those points omit Γ, so they can overstate even the slab's gap, and serve only to compare states. Where a molecule has no bound empty level, its LUMO is a state of its box. The dipole is the whole cell's, and is positive where its positive end is on top.", "in_order": [{"state": "the surface before the step", "is": "a minimum", "energy_eV": 0.0, "lengths_Å": {"H145–H143": 4.91, "Si144–H145": 1.48, "Si12–H143": 1.49}, "stiff_vibrations_per_cm": [2178, 2194, 2199, 2223, 2229], "bonded_neighbours_Å": {"Si12": "H143 1.49, C28 1.88, C24 1.88, Si11 2.39", "H143": "Si12 1.49", "Si144": "H147 1.48, H145 1.48, H146 1.49, Si11 2.37", "H145": "Si144 1.48"}, "loewdin_charges_e": {"Si12": 0.66, "H143": -0.08, "Si144": 0.36, "H145": -0.07, "mean of all atoms": 0.04}, "gap_eV": {"r²SCAN+rVV10": 2.49, "HSE06-D3(BJ)": 3.04}, "band_edges_from_the_vacuum_eV": {"r²SCAN+rVV10": {"highest_filled": -5.54, "lowest_empty": -3.05}, "HSE06-D3(BJ)": {"highest_filled": -5.87, "lowest_empty": -2.83}}, "dipole_e_Å": 0.1}, {"state": "the path's start", "is": "a minimum", "energy_eV": 0.0, "lengths_Å": {"H145–H143": 3.12, "Si144–H145": 1.49, "Si12–H143": 1.49}}, {"state": "the saddle", "is": "a saddle", "energy_eV": 2.9, "lengths_Å": {"H145–H143": 0.82, "Si144–H145": 2.16, "Si12–H143": 2.34}, "angles_deg": {"Si144–H145–H143": 126, "Si12–H143–H145": 144}, "imaginary_wavenumber_per_cm": 254, "stiff_vibrations_per_cm": [1656, 2236, 2261, 3094], "bonded_neighbours_Å": {"Si12": "C24 1.95, C28 1.95, Si11 2.43", "H143": "H145 0.82", "Si144": "H146 1.48, H147 1.48, Si11 2.31", "H145": "H143 0.82"}, "loewdin_charges_e": {"Si12": 0.26, "H143": 0.06, "Si144": 0.42, "H145": -0.03, "mean of all atoms": 0.04}, "gap_eV": {"r²SCAN+rVV10": 1.23, "HSE06-D3(BJ)": 1.57}, "dipole_e_Å": 0.22}, {"state": "the path's end", "is": "a minimum", "energy_eV": 2.74, "lengths_Å": {"H145–H143": 0.75, "Si144–H145": 2.94, "Si12–H143": 3.17}, "stiff_vibrations_per_cm": [1681, 2233, 2252, 4295], "bonded_neighbours_Å": {"Si12": "C24 1.98, C28 1.98, Si11 2.52", "H143": "H145 0.75", "Si144": "H147 1.48, H146 1.48, H138 1.67, Si11 2.34", "H145": "H143 0.75"}, "loewdin_charges_e": {"Si12": 0.15, "H143": 0.04, "Si144": 0.47, "H145": 0.03, "mean of all atoms": 0.04}, "gap_eV": {"r²SCAN+rVV10": 0.99, "HSE06-D3(BJ)": 1.47}, "dipole_e_Å": 0.24, "other_bonds_since_the_reactants": "H138–Si144 formed"}, {"state": "the surface after the step", "is": "a minimum", "stiff_vibrations_per_cm": [1664, 2229, 2247], "bonded_neighbours_Å": {"Si12": "C28 1.98, C24 1.98, Si11 2.52", "Si144": "H146 1.48, H147 1.48, H138 1.66, Si11 2.34"}, "loewdin_charges_e": {"Si12": 0.15, "Si144": 0.47, "mean of all atoms": 0.04}, "gap_eV": {"r²SCAN+rVV10": 0.9, "HSE06-D3(BJ)": 1.37}, "band_edges_from_the_vacuum_eV": {"r²SCAN+rVV10": {"highest_filled": -4.31, "lowest_empty": -3.41}, "HSE06-D3(BJ)": {"highest_filled": -4.53, "lowest_empty": -3.15}}, "dipole_e_Å": 0.22, "other_bonds_since_the_reactants": "H138–Si144 formed"}, {"state": "the leaving gas", "is": "a molecule of H₂", "lengths_Å": {"H145–H143": 0.74}, "stiff_vibrations_per_cm": [4428], "bonded_neighbours_Å": {"H143": "H145 0.74", "H145": "H143 0.74"}, "loewdin_charges_e": {"H143": 0.04, "H145": 0.04, "mean of all atoms": 0.04}, "homo_lumo_gap_eV": {"r²SCAN+rVV10": 10.91, "HSE06-D3(BJ)": 11.48}}]}, "structures": {"about": "Positions in Å of the reacting groups and the atoms that hold them, with the vacuum along +z. The slab is periodic in its plane, so two bonded atoms may be printed a cell apart. The minima and saddles are r²SCAN+rVV10's.", "the path's start": "Si11 6.50 6.16 13.83; Si12 8.89 6.16 13.78; C24 9.21 4.61 12.76; C28 9.21 7.70 12.76; H138 3.41 6.16 15.09; H143 9.59 6.16 15.08; Si144 5.81 6.15 16.09; H145 7.06 6.14 16.90; H146 5.03 7.36 16.46; H147 5.02 4.95 16.46", "the saddle": "Si11 6.51 6.16 13.73; Si12 8.93 6.16 13.95; C24 9.21 4.62 12.78; C28 9.21 7.69 12.78; H138 3.56 6.16 15.08; H143 8.05 6.16 16.11; Si144 5.36 6.15 15.73; H145 7.35 6.15 16.54; H146 5.06 7.38 16.51; H147 5.06 4.93 16.51", "the path's end": "Si11 6.54 6.16 13.76; Si12 9.04 6.16 14.01; C24 9.20 4.62 12.76; C28 9.20 7.69 12.76; H138 3.46 6.15 15.13; H143 7.77 6.16 16.91; Si144 5.07 6.16 15.58; H145 7.31 6.16 17.50; H146 4.92 7.36 16.43; H147 4.92 4.95 16.43"}, "notes_on_the_results": {"doubts": ["On this path the group's Si atom doesn't bond to the site that has lost its H. So the path's reaction energy, and any reverse barrier, are those of a form that lies well above the lowest product."]}, "run_times": ["relaxations with the learned potential PET-MAD and D3(BJ) (147 atoms): 30 s on 8 vCPUs (AMD EPYC).", "search for the step's paths with the learned potential PET-MAD and D3(BJ) (147 atoms): 2,661 s on 16 vCPUs (AMD EPYC).", "r²SCAN+rVV10 relaxation in our DFT code, with the learned potential PET-MAD choosing the steps, 3 runs (145 to 147 atoms): 75 to 168 s each on 16 vCPUs (AMD EPYC, Intel Xeon).", "r²SCAN+rVV10 single point in our DFT code, with a search for lower electronic states, 7 runs (145 to 147 atoms): 164 to 1,780 s each on 16 vCPUs (AMD EPYC 9755, Intel Xeon).", "r²SCAN+rVV10 search for saddles and their ends in our DFT code, with the learned potential PET-MAD choosing the steps (147 atoms): 3,515 s on 16 vCPUs (Intel Xeon).", "r²SCAN+rVV10 relaxation of a molecule in our DFT code, with the learned potential PET-MAD choosing the steps (2 atoms): 16 s on 8 vCPUs (AMD EPYC).", "r²SCAN+rVV10 single point of a molecule in our DFT code, with a search for lower electronic states (2 atoms): 21 s on 8 vCPUs (AMD EPYC 9755).", "rev-vdW-DF2 single point of a molecule in our DFT code, with a search for lower electronic states (2 atoms): 11 s on 8 vCPUs (AMD EPYC).", "RPBE single point of a molecule in our DFT code, with a search for lower electronic states (2 atoms): 6 s on 8 vCPUs (AMD EPYC).", "HSE06-D3(BJ) single point of a molecule in our DFT code, with a search for lower electronic states (2 atoms): 10 s on 8 vCPUs (AMD EPYC).", "rev-vdW-DF2 single point in our DFT code, with a search for lower electronic states, 2 runs (145 to 147 atoms): 108 to 113 s each on 16 vCPUs (AMD EPYC, Intel Xeon).", "RPBE single point in our DFT code, with a search for lower electronic states, 2 runs (145 to 147 atoms): 84 to 109 s each on 16 vCPUs (AMD EPYC, Intel Xeon).", "HSE06-D3(BJ) single point in our DFT code, with a search for lower electronic states, 2 runs (145 to 147 atoms): 21 s each on one H100.", "rev-vdW-DF2 single points on 3 structures in our DFT code, with a search for lower electronic states (147 atoms): 461 s on 16 vCPUs (Intel Xeon).", "RPBE single points on 3 structures in our DFT code, with a search for lower electronic states (147 atoms): 1,045 s on 16 vCPUs (Intel Xeon).", "HSE06-D3(BJ) single points on 3 structures in our DFT code, with a search for lower electronic states (147 atoms): 61 s on one H100.", "r²SCAN+rVV10 force constants by finite differences in our DFT code, 4 runs (145 to 147 atoms): 566 to 2,420 s each on 16 vCPUs (AMD EPYC, Intel Xeon).", "r²SCAN+rVV10 force constants by finite differences in our DFT code (2 atoms): 22 s on 8 vCPUs (AMD EPYC).", "search for the lowest product with the learned potential PET-MAD and D3(BJ) (147 atoms): 378 s on 16 vCPUs (AMD EPYC).", "ωB97M-V single point in our DFT code, with a search for lower electronic states (145 atoms): 71 s on one H100."]}